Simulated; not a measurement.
{"formula": "BiOI", "space_group": "P4/nmm", "property": "the optical frequencies, with the atoms that move in each", "method": {"name": "lattice dynamics at Γ, starting from the crystal as relaxed in PBE+D3", "program": "our DFT code", "run_in": "PBE+D3", "as_run": ["Our DFT code calculated the vibrations at Γ by perturbation theory in PBE+D3, for the relaxed crystal."], "in_general": "The harmonic frequencies at the zone centre of the primitive cell are calculated in the ground state's own method and magnetic order, for a metal or an insulator. They leave out the longitudinal shift, anharmonicity and the rest of the zone, so they can't show that a crystal is stable. Against 15 or more crystals' measurements, r²SCAN's and HSE06's highest frequency was typically 2 or 3% off, more if soft. Our DFT code gives the force constants, or VASP the forces on displaced atoms, from which our own scripts take them. The scripts impose the crystal's symmetry and the acoustic sum rule, and find the modes."}, "notes": ["Our DFT code calculated the vibrations at Γ by perturbation theory in PBE+D3, for the relaxed crystal."], "values": {"lowest_optical_vibration_at_Γ_in_cm⁻¹": 51, "highest_vibration_at_Γ_without_the_longitudinal_shift_in_cm⁻¹": 428}, "structure": {"origin_choice": 2, "cell": {"a": 4, "c": 9.142}, "sites": [["Bi", "2c", 0.25, 0.25, 0.1353], ["O", "2a", 0.75, 0.25, 0], ["I", "2c", 0.25, 0.25, 0.6643]], "relaxed_in": "PBE+D3", "starting_structure": "a measured one from the Crystallography Open Database"}, "notes_on_the_results": {"notes": ["Optical vibrations at Γ in cm⁻¹, each with the element that has the largest share of its kinetic energy: 51 (×2, 62% I), 62 (×2, 100% I), 64 (×2, 100% Bi), 89 (92% I), 93 (64% I), 151 (92% Bi), 247 (×2, 95% O), 350 (100% O), 396 (×2, 100% O), 428 (95% O). In a polar crystal these are the transverse frequencies.", "Each element's frequency in cm⁻¹, if one of its atoms moved in every primitive cell, all in step, with the other atoms held, as a root mean square over sites and directions: Bi 89, O 348 and I 69. The root mean square of all the frequencies at Γ, with the three acoustic ones as zero, is 211 cm⁻¹."]}, "run_times": {"this_calculation": ["Our DFT code, PBE+D3 DFPT Γ-point phonons with their ground state (6 atoms, 100 k-points): 67 s on 4 vCPUs (Intel Xeon)."]}}